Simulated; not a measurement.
{"formula": "RuAl2", "space_group": "Fddd", "property": "phonon-limited carrier mobility", "of": {"carriers": "holes"}, "method": {"name": "An attempt at the Boltzmann equation with all phonons and electron–phonon matrix elements in PBEsol at the structure given", "program": "ABINIT 10.8.3"}, "notes": ["The remaining notes are on the crystal's structure and ground state.", "In an intermetallic compound, boride, carbide or silicide of a transition metal, the gap in r²SCAN can be too wide as well as too narrow."], "caution": "Some of these results are doubtful; see the notes after them.", "structure": {"origin_choice": 2, "cell": {"a": 4.706, "b": 7.979, "c": 8.783}, "sites": [["Ru", "8a", 0.125, 0.125, 0.125], ["Al", "16f", 0.125, 0.454, 0.125]], "relaxed_in": "r²SCAN", "starting_structure": "a calculated one from the Materials Project"}, "values": {"drift_mobility_300K_cm2_per_V_s": null}, "ground_state": {"method": "r²SCAN", "program": "our DFT code", "energy_above_hull_meV_per_atom": 0, "magnetic_order": "none"}, "notes_on_the_results": {"notes": ["No value is given, since we calculate the scattering in PBEsol, in which this crystal's valence and conduction bands overlap or lie under 0.1 eV apart, or else meet once spin–orbit coupling is added."], "on_the_method": {"known_error": "It leaves out defects, dopants, polarons and two-phonon scattering, and our tests, in which ten mobilities came out 0.7 to 3.2 times those measured, had no run that failed a check, as this one did."}}, "run_times": {"this_property": ["ABINIT, PBEsol search for band valleys with its ground state (6 atoms): 1.8 min on 32 vCPUs (AMD EPYC)."]}}